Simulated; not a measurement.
{"formula": "KSc5Se8", "space_group": "C2/m", "property": "relaxed structure and formation energy", "method": {"name": "r²SCAN+rVV10", "program": "dft"}, "notes": ["A learned potential took the relaxation's first steps, and DFT finished it. No distortion of lower symmetry was looked for, except any that an order of spins or orbitals brings, so the crystal may be unstable against one.", "The hull is built from a list of measured and predicted phases of these elements, in the same method. Most of those were relaxed by a learned potential and then loosely by DFT, which in a few left the potential's cell as it was.", "In our tests the cohesive energies of 22 transition metals missed by 0.4 eV per atom on average, and a compound carries its elements' errors in proportion.", "A label such as Sc1 counts that element's sites, in the structure's order.", "The formation energy is relative to bcc K, hcp Sc (ferromagnetic in r²SCAN+rVV10, unlike the real metal; the moments lower that metal by about 40 meV per Sc atom) and trigonal Se.", "Our list of phases has no other structure of this formula, so none was compared.", "The gap in r²SCAN+rVV10 is typically 20 to 30% too narrow, by our tests."], "structure": {"cell": {"a": 19.856, "b": 3.87, "c": 9.479, "beta": 104.59}, "sites": [["K", "2a", 0, 0, 0], ["Sc", "2d", 0, 0.5, 0.5], ["Sc", "4i", 0.1551, 0, 0.4623], ["Sc", "4i", 0.2044, 0, 0.8438], ["Se", "4i", 0.0768, 0, 0.6563], ["Se", "4i", 0.2659, 0, 0.347], ["Se", "4i", 0.3339, 0, 0.0042], ["Se", "4i", 0.4183, 0, 0.6914]], "relaxed_in": "r²SCAN+rVV10", "before_relaxation": {"source": "a calculated one from the Alexandria database", "space_group": "C2/m", "cell": {"a": 20.041, "b": 3.896, "c": 9.612, "beta": 104.8}, "sites": [["K", "2a", 0, 0, 0], ["Sc", "2d", 0, 0.5, 0.5], ["Sc", "4i", 0.1552, 0, 0.4646], ["Sc", "4i", 0.2051, 0, 0.8433], ["Se", "4i", 0.0771, 0, 0.656], ["Se", "4i", 0.2652, 0, 0.3467], ["Se", "4i", 0.3335, 0, 0.0066], ["Se", "4i", 0.4181, 0, 0.6885]]}}, "values": {"formation_energy_eV_per_atom": -1.947, "energy_above_hull_meV_per_atom": 5, "cohesive_energy_eV_per_atom": 5.06, "band_gap_eV": 1.36, "gap_is_direct": false, "least_direct_gap_eV": 1.52, "density_g_per_cm3": 4.22, "volume_Å3_per_atom": 25.18, "magnetic_order": "none", "dimensions_of_bonding": 3, "is_polar": false, "nearest_neighbours_Å": {"Sc–Se": 2.63, "K–Se": 3.54}, "neighbours": {"K": "10 Se (4 at 3.54, 4 at 3.83 and 2 at 3.93 Å) and 2 K at 3.87 Å", "Sc1": "6 Se (4 at 2.67 and 2 at 2.72 Å) [ScSe₆ octahedron]", "Sc2 and Sc3": "6 Se at 2.63 to 2.84 Å and 1 Sc at 3.50 Å [ScSe₆ octahedron, angles 83 to 100°]", "Se1": "4 Sc (2 at 2.67, 1 at 2.69 and 1 at 2.70 Å) and 1 K at 3.93 Å", "Se2": "5 Sc (1 at 2.69, 2 at 2.81 and 2 at 2.84 Å)", "Se3 and Se4": "3 Sc at 2.63 to 2.72 Å and 2 K at 3.54 to 3.83 Å"}, "lowest_mixture_of_other_formulas": [{"formula": "Sc2Se3", "space_group": "Fddd", "share_of_atoms": 0.714, "formation_energy_eV_per_atom": -1.976, "structure_is_from": "the Materials Project"}, {"formula": "KScSe2", "space_group": "R-3m", "share_of_atoms": 0.286, "formation_energy_eV_per_atom": -1.891, "structure_is_by_analogy": true}], "energy_above_that_mixture_meV_per_atom": 5}, "notes_on_the_results": {"notes": ["Through its 6 Se, Sc1 shares edges with 6 Sc, and corners with 4 Sc (Sc–Se–Sc 132°). Through its 6 Se, Sc2 shares a face with 1 Sc, edges with 6 Sc, and corners with 4 Sc (Sc–Se–Sc 126 to 135°). Through its 6 Se, Sc3 shares a face with 1 Sc, edges with 4 Sc, and corners with 6 Sc (Sc–Se–Sc 126 to 135°). That count leaves out K.", "The relaxed crystal is itself among the listed phases, one from Alexandria.", "No moments survive from a start with parallel spins.", "The band gap is indirect, from Γ to the zone-boundary point k = (1, 0, 0). The least direct gap lies at a point near k = (0.2, 0, 0.01). Here k is in the reciprocal axes of the conventional cell."], "on_the_method": {"known_error": "On compounds with a large volume per atom in our tests, it missed measured formation enthalpies by 0.06 eV per atom and volumes by 1.7% on average. Its competing phases and elements may have used any of our builds. Put on one zero, their energies agreed within 0.13 meV per atom in nine of ten, but about one magnetic run in fifty ended in another state."}}, "run_times": {"relaxation_and_ground_state": ["The learned potential PET-MAD, first guess at the structure, which DFT may not use (14 atoms): 17 s on 4 vCPUs (AMD EPYC).", "r²SCAN+rVV10 single point, 2 runs (14 atoms): 23 s (120 k-points) and 26 s (24 k-points, spin-polarised) on 4 vCPUs (Intel Xeon).", "r²SCAN+rVV10 relaxation (14 atoms, 24 k-points, 6 steps): 33 s on 4 vCPUs (Intel Xeon Platinum 8259CL).", "r²SCAN+rVV10 single point with band energies, 3 runs (14 atoms, 24 k-points): from 23 s (bands at 11 k-points) to 30 s (bands at 60 k-points) on 4 vCPUs (Intel Xeon), summing to 78 s.", "Together these used 12 vCPU-minutes."]}}